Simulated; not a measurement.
{"step": "SiHI* → SiI* + H*", "face": "tetragonal MoSi₂(112)", "about": "Part of a network of reactions for the thermal atomic layer deposition of MoSi2 on itself. The slab was cut from the crystal at rev-vdW-DF2's lattice (a = 3.215, c = 7.867 Å), and is 8.3 Å thick, with its lowest 57% of atoms held and Si outermost. In rev-vdW-DF2 it had the lowest surface energy of 19 endings of 9 low-index faces that aren't polar, each in its smallest cell, at chemical potentials midway between those of the film's equilibria with its two neighbouring solids. In rev-vdW-DF2's tests of this slab with Cl, CO and an adatom, a finer k-mesh than the energies' moved an energy of adsorption by up to 0.02 eV (1.8%), a wider cell (where the site was the same) by 0.03 eV (2.3%), and more held layers by 0.09 eV (7.4%), where the percentages are of those energies' mean size. Its outer atoms shift off their symmetric places, in patterns that lie within 0.02 eV a cell of one another. The film is taken to be this form of the crystal, though it may grow in another, or be amorphous.", "method": "Plane-wave PAW DFT in our DFT code. rev-vdW-DF2 made the structures and vibrations, from starts that learned potentials proposed, and r²SCAN+rVV10, optB88-vdW and RPBE are single points on those structures. optB88-vdW is close kin to rev-vdW-DF2, so their agreement shows little, and RPBE has no dispersion, so it binds large fragments too weakly. A star marks what is adsorbed. Each fragment is alone in its cell on a clean face, where a film that grows is crowded and rough. Energies are electronic, with no zero-point energy unless they say so. The slab is Mo24Si60, with its lowest 48 atoms held, in a cell of 1.24 nm² by 25 Å, with a dipole correction. Its k-mesh is 2×2 shifted for structures and 3×3 for energies, which are extrapolated from a Gaussian smearing of 0.2 eV. Each energy had a search for lower electronic states. rev-vdW-DF2's also tested for a magnet, and the other methods have spin only where it found one. Wavenumbers are with the slab held still, so by the reduced mass the stretch of a bond to one of its atoms is too low, by up to about half where that atom is much the lighter. Reactants and products are each at their lowest found, and apart, from runs that aren't among those timed here. Atoms count as bonded within 1.22 times the sum of their covalent radii plus 0.1 Å, and hollows of different stacking aren't told apart.", "search": "The learned potential PET-MAD began 18 scans and 40 guesses with the bonds half made, and refined the lowest, which it also tried at 24 other places. Another learned potential climbed from 32 copies of the lowest tops. DFT tried 3 of the lowest paths, and a lower one may exist. Moves between sites and conformers are taken to be faster than the step. One calculator jumped between all these structures, which is the likely cause of any warning on its trajectory's energy.", "known_errors": ["Against 15 barriers of small molecules on Ru, Rh, Ir and NiAl, derived from measurements (three are those of functionals that match molecular beams, one of them RPBE), the mean absolute error was 0.41 eV (46% of the mean size) in rev-vdW-DF2, 0.50 (55%) in r²SCAN+rVV10, 0.35 (39%) in optB88-vdW and 0.16 (18%) in RPBE. On average rev-vdW-DF2 put the 7 from the gas 0.56 eV (77%) too low, the 5 splittings on the surface 0.29 eV (31%) too low and the 3 recombinations 0.28 eV (22%) too high. In rev-vdW-DF2, 29 differences between them of over 0.2 eV (0.87 on average) were 58% off, and 86% had the right sign. So rev-vdW-DF2 missed our pass mark (0.2 eV and 25%, with differences under 50% off and 85% right in sign). RPBE met it. Trends between faces are barely tested. No measured case had a halogen, a precursor or a large ligand, or was on Mo or a silicide.", "A random 162 steps were searched again on PET-MAD alone, about three times as hard and from another seed. In rev-vdW-DF2 its top was over 0.1 eV lower (about 14% of a typical barrier) in 24, and that much higher in 11. Only 10 of the lower ones were converged saddles that lead to the products, and those were at most 0.5 eV lower.", "As a test of the program alone, VASP made r²SCAN+rVV10 single points on the same structures for 1099 steps of smaller fragments without spin. Its barriers differed from our DFT code's by a mean 0.004 eV (0.6% of their mean size), and by at most 0.03."], "outcome": "The top is a saddle that was converged on DFT's forces, with a negative curvature along its mode. DFT relaxations from its two sides gave the structures before and after it. Those could stop at 0.05 eV/Å, so either may be a shelf and no true minimum.", "top_above_the_reactants_eV": {"rev-vdW-DF2": 0.56, "r²SCAN+rVV10": 0.64, "optB88-vdW": 0.61, "RPBE": 0.59, "range": "0.08 eV, 13% of their mean size (0.08 eV without RPBE)"}, "reaction_energy_eV": {"rev-vdW-DF2": -0.18, "r²SCAN+rVV10": -0.2, "optB88-vdW": -0.1, "RPBE": -0.25, "range": "0.15 eV, 82% of their mean size (0.10 eV without RPBE)", "signs": "agree"}, "rates": {"about": "By transition-state theory, at kT/h over the highest in free energy of the top and the two sides, with no tunnelling, diffusion or count of equivalent paths. Where two fragments meet, a constant is per site, and is to be multiplied by both coverages. The adsorbate's atoms vibrate harmonically on a rigid slab, with imaginary modes and those under 50 cm⁻¹ raised to that, which understates the entropy of what is loosely bound.", "°C": [200, 300, 400], "forward": {"rev-vdW-DF2_zero_point_change_to_the_top_eV": -0.06, "rev-vdW-DF2_prefactor_over_the_top_at_300_°C_per_s": "5.6e+12", "log10_rate_constant_per_s": {"rev-vdW-DF2": [7.4, 8.3, 9.0], "r²SCAN+rVV10": [6.5, 7.6, 8.4], "optB88-vdW": [6.8, 7.9, 8.6], "RPBE": [7.0, 8.1, 8.8], "range": [0.9, 0.7, 0.6], "range_without_RPBE": [0.9, 0.7, 0.6]}}, "backward": {"rev-vdW-DF2_zero_point_change_to_the_top_eV": -0.04, "rev-vdW-DF2_prefactor_over_the_top_at_300_°C_per_s": "5.0e+12", "log10_rate_constant_per_s": {"rev-vdW-DF2": [5.2, 6.6, 7.5], "r²SCAN+rVV10": [4.1, 5.6, 6.7], "optB88-vdW": [5.5, 6.8, 7.7], "RPBE": [4.2, 5.7, 6.8], "range": [1.4, 1.2, 1.0], "range_without_RPBE": [1.4, 1.2, 1.0]}}}, "in_rev-vdW-DF2": {"apart": {"SiHI*": "Si to 1 Mo and 1 Si", "H*": "H to 1 Si", "SiI*": "Si to 1 Mo and 4 Si"}, "along_the_path": {"before": {"eV_against_the_top_on_the_structures_mesh": -0.06, "parting_Si1–H2_Å": 1.67, "bonded": "Si to 1 Mo and 2 Si; H to 1 Mo"}, "top": {"eV_against_the_top_on_the_structures_mesh": 0.0, "parting_Si1–H2_Å": 2.0, "bonded": "Si to 1 Mo and 2 Si; H to 1 Mo"}, "after": {"eV_against_the_top_on_the_structures_mesh": -0.12, "parting_Si1–H2_Å": 2.59, "bonded": "Si to 1 Mo and 2 Si; H to 1 Mo and 1 Si"}}, "at_the_top": {"bonds_to_the_slab_Å": {"Si1–Si(s)": [2.28, 2.31], "Si1–Mo(s)": [2.57], "H2–Mo(s)": [1.78]}, "own_bonds_Å": {"Si1–I3": 2.48}, "bader_charge_e": -0.32, "bader_charges_e": {"Si1": 0.41, "H2": -0.3, "I3": -0.43}, "work_function_eV": {"clean": 4.58, "with_it": 4.61}, "d_band_centre_of_the_bonded_atoms_when_clean_eV": -0.28, "largest_move_of_a_slab_atom_Å": 0.57, "wavenumbers_cm-1": "423i 23 27 102 207 341 425 597 1616", "structure_Å": "Si1 0.00 0.00 1.11; H2 0.32 -1.89 0.55; I3 -1.30 -0.59 3.15; Mo(s) -0.11 -1.32 -1.08; Si(s) -1.10 1.27 -0.42; Si(s) 2.12 0.16 0.23"}}, "doubts": ["Some of these results are doubtful; see the notes after them."], "notes_on_the_results": {"doubts": ["SiI* moves distant atoms of the slab by up to 0.43 Å, so its energy may include a change of the face itself.", "The top moves distant atoms of the slab by up to 0.41 Å, so its energy may include a change of the face itself."]}, "run_times": ["a search for a fragment's poses with the learned potential PET-MAD (87 atoms): 178 s on 16 vCPUs (AMD EPYC).", "a search for a step's saddles with the learned potential PET-MAD (87 atoms): 1,619 s on 16 vCPUs (AMD EPYC).", "rev-vdW-DF2 search for a saddle and its ends in our DFT code, with the learned potential PET-MAD choosing the steps, 2 runs (87 atoms): 259 to 441 s each on 16 vCPUs (AMD EPYC).", "rev-vdW-DF2 relaxation of a slab in our DFT code (84 atoms): 23 s on 16 vCPUs (AMD EPYC).", "rev-vdW-DF2 single point on a slab in our DFT code, with a search for lower electronic states, 3 runs (84 to 87 atoms): 16 to 360 s each on 16 vCPUs (AMD EPYC).", "r²SCAN+rVV10 single point on a slab in our DFT code, with a search for lower electronic states, 2 runs (84 to 87 atoms): 92 to 130 s each on 16 vCPUs (AMD EPYC).", "optB88-vdW single point on a slab in our DFT code, with a search for lower electronic states, 2 runs (84 to 87 atoms): 29 to 58 s each on 16 vCPUs (AMD EPYC).", "RPBE single point on a slab in our DFT code, with a search for lower electronic states, 2 runs (84 to 87 atoms): 32 to 41 s each on 16 vCPUs (AMD EPYC).", "searches for saddles and their ends with a learned potential, and not DFT (87 atoms): 8 s on one shared H100.", "rev-vdW-DF2 force constants of an adsorbate by finite differences in our DFT code (87 atoms): 271 s on 16 vCPUs (AMD EPYC)."]}